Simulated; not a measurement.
{"formula": "Ba2OI2", "space_group": "Ibam", "property": "Seebeck coefficient against doping and temperature", "of": {"carriers": "electrons"}, "method": {"name": "Boltzmann equation at a constant relaxation time, on r²SCAN's bands with spin–orbit coupling and without rVV10", "program": "The DFT code and BoltzTraP2 26.3.1", "known_error": "In our only tests with gaps over 1 eV in r²SCAN, on three oxides and TiCoSb, whose gaps reach 2.2 eV, it fell short of all 14 measured coefficients, typically by a third."}, "notes": ["BoltzTraP2 interpolated the bands from 99 k-points that symmetry leaves distinct, and misses further points near the edges by about 2 meV.", "Each mass is that of one parabolic band with as many electrons and the same conductivity or Seebeck coefficient.", "The values without an axis are for grains of all orientations side by side.", "While one sign of carrier conducts, the coefficient depends on how the relaxation time changes with energy, and not on its length. The second set of values has scattering in proportion to the density of states, which in doped crystals missed measurements by more, nearly always falling short, and sometimes had the wrong sign.", "The highest power factor is sought among the dopings of 10¹⁷ to 10²¹ per cm³ that give the coefficient the carriers' own sign, and leave the Fermi level within 0.5 eV of the gap.", "Doping only moves the Fermi level in the static crystal's bands, which is crude at 10²¹ per cm³. Phonon drag and polarons are left out, and whether the crystal can be so doped or so heated isn't calculated.", "The remaining notes are on the crystal's structure and ground state.", "The gap in r²SCAN+rVV10 is typically 20 to 30% too narrow, by our tests.", "With spin–orbit coupling a gap in r²SCAN+rVV10 is usually too narrow, so it needn't be nearer the real one than the gap without."], "caution": "Some of these results are doubtful; see the notes after them.", "structure": {"cell": {"a": 7.445, "b": 14.012, "c": 6.794}, "sites": [["Ba", "8j", 0.174, 0.094, 0], ["O", "4a", 0, 0, 0.25], ["I", "8j", 0.1607, 0.3499, 0]], "relaxed_in": "r²SCAN+rVV10", "starting_structure": "a calculated one from the Materials Project"}, "values": {"net_doping_per_cm3": [1e+18, 1e+19, 1e+20, 1e+21], "seebeck_coefficient_microvolt_per_K": {"300 K": [-416, -224, -74, null], "600 K": [-506, -310, -132, null], "900 K": [-558, -361, -176, null]}, "seebeck_coefficient_with_scattering_by_density_of_states_microvolt_per_K": {"300 K": [-367, -181, -50, null], "600 K": [-458, -263, -95, null], "900 K": [-509, -313, -132, null]}, "seebeck_coefficient_by_axis_microvolt_per_K": {"a": {"300 K": [-416, -224, -75, null], "600 K": [-506, -310, -133, null], "900 K": [-560, -363, -177, null]}, "b": {"300 K": [-416, -224, -74, null], "600 K": [-505, -309, -132, null], "900 K": [-557, -360, -174, null]}, "c": {"300 K": [-416, -224, -74, null], "600 K": [-506, -310, -133, null], "900 K": [-559, -362, -176, null]}}, "conductivity_over_relaxation_time_1e18_per_ohm_m_s": {"300 K": [0.053, 0.53, 5.1, null], "600 K": [0.052, 0.51, 5.0, null], "900 K": [0.05, 0.5, 4.9, null]}, "conductivity_over_relaxation_time_by_axis_1e18_per_ohm_m_s": {"a": {"300 K": [0.035, 0.35, 3.4, null], "600 K": [0.034, 0.34, 3.3, null], "900 K": [0.034, 0.33, 3.3, null]}, "b": {"300 K": [0.057, 0.56, 5.5, null], "600 K": [0.055, 0.55, 5.4, null], "900 K": [0.054, 0.54, 5.2, null]}, "c": {"300 K": [0.067, 0.66, 6.4, null], "600 K": [0.065, 0.65, 6.3, null], "900 K": [0.064, 0.63, 6.2, null]}}, "fermi_level_above_the_conduction_band_bottom_eV": {"300 K": [-0.06, 0.01, 0.14, null], "600 K": [-0.17, -0.05, 0.12, null], "900 K": [-0.31, -0.13, 0.09, null]}, "conductivity_mass_in_electron_masses": {"300 K": [0.53, 0.54, 0.55, null], "600 K": [0.55, 0.55, 0.56, null], "900 K": [0.56, 0.56, 0.57, null]}, "seebeck_mass_in_electron_masses": {"300 K": [0.55, 0.55, 0.55, null], "600 K": [0.55, 0.55, 0.55, null], "900 K": [0.55, 0.55, 0.56, null]}, "highest_power_factor_over_relaxation_time_1e10_W_per_m_K2_s": {"300 K": 3.2, "600 K": 8.8, "900 K": 16}, "doping_at_that_power_factor_per_cm3": {"300 K": 4e+19, "600 K": 1e+20, "900 K": 2e+20}, "seebeck_coefficient_at_that_power_factor_microvolt_per_K": {"300 K": -129, "600 K": -135, "900 K": -136}, "gap_of_these_bands_eV": 3.16}, "ground_state": {"method": "r²SCAN+rVV10", "program": "dft", "energy_above_hull_meV_per_atom": 0, "magnetic_order": "none"}, "notes_on_the_results": {"notes": ["The bands have a gap of 3.16 eV, against a gap of 3.28 eV without spin–orbit coupling.", "Within 0.3 eV of their bottom, the conduction bands have minima at the zone-boundary point k = (0, 1, 0) (one valley). Here k is in the reciprocal axes of the conventional cell. Valleys with a barrier of under 15 meV between them count as one.", "A null Seebeck coefficient at one doping is where the Fermi level would lie over 0.5 eV beyond the gap, which wasn't calculated."]}, "run_times": {"this_property": ["r²SCAN single point, 2 runs (10 atoms): 13 s (32 k-points) and 23 s (135 k-points) on 4 vCPUs (AMD EPYC).", "r²SCAN single point with band energies, 3 runs (10 atoms, 32 k-points): from 17 s (bands at 11 k-points) to 32 s (bands at 61 k-points) on 4 vCPUs (AMD EPYC), summing to 69 s.", "r²SCAN+SOC single point with band energies, 3 runs (10 atoms, 32 k-points): from 16 s (bands at 30 k-points) to 37 s (bands at 78 k-points) on 16 vCPUs, summing to 71 s.", "BoltzTraP2, band interpolation and Boltzmann transport (10 atoms, 11 bands, 99 irreducible k-points): 4 s on 4 vCPUs (AMD EPYC).", "BoltzTraP2, band interpolation and search for valleys (10 atoms, 11 bands, 99 irreducible k-points): 2 s on 4 vCPUs (AMD EPYC).", "Together these used 26 vCPU-minutes."]}}